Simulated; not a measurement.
{"formula": "AlV2O4", "space_group": "I4_1/amd", "property": "plasma frequency and Fermi velocity", "method": {"name": "r²SCAN+U (U = 1 eV on V)", "program": "The DFT code and BoltzTraP2 26.3.1", "known_error": "In our tests on 28 metals, its plasma frequencies missed the measured ones by 13% in the median and were mostly too high, most of all in the magnets Fe and FeSn, at 1.7 and 2.6 times the measured."}, "notes": ["These figures depend on the U, and this method can leave a real Mott insulator metallic.", "These are the figures of the magnetic order that is given, and can change much with that order.", "The remaining notes are on the crystal's structure and ground state.", "r²SCAN+U can choose the wrong magnetic order, or give one to a crystal that really has none."], "caution": "Some of these results are doubtful; see the notes after them.", "values": {"plasma_frequency_eV": null, "rms_fermi_velocity_1e5_m_per_s": null, "resistivity_times_mean_free_path_1e-16_ohm_m2": null}, "structure": {"origin_choice": 2, "cell": {"a": 5.807, "c": 8.38}, "sites": [["Al", "4a", 0, 0.75, 0.125], ["V", "8d", 0, 0, 0.5], ["O", "16h", 0, -0.0014, 0.2494]], "relaxed_in": "r²SCAN+U (U = 1 eV on V)", "starting_structure": "a calculated one from the Materials Project"}, "ground_state": {"method": "r²SCAN+U", "program": "dft", "energy_above_hull_meV_per_atom": 0, "magnetic_order": "antiferromagnetic"}, "notes_on_the_results": {"notes": ["BoltzTraP2 interpolated the bands from 1728 irreducible k-points. The sums over the Fermi surface are at 300 K, without spin–orbit coupling. The plasma frequency is Drude's, unscreened. All electrons are taken to have one mean free path λ, which isn't calculated. Correlations that make electrons heavier are left out. The figures below failed a check, so they are only a guide, and aren't given as values.", "The plasma frequency is 2.06 eV in the ab plane and 0.06 along c, with a root mean square of 1.68. The root-mean-square velocity is 3.05 × 10⁵ m/s.", "The resistivity times λ is 37.5 × 10⁻¹⁶ Ω m² in the ab plane and 32000 along c, with a harmonic mean of 56.3. A product of over 999 isn't given as a value, since it is only rough, and the k-mesh's noise can make it far too low.", "These figures aren't settled: between the two densest k-meshes that were used, the lowest, the middle and the highest plasma frequency differ by 0.02, 0.31 and 0.31 eV, and their root mean square by 15%.", "A plasma frequency under 0.2 eV may be mostly the k-mesh's noise.", "These figures fail our check of the slopes at some points, where the interpolated ones are about 9% too shallow.", "The remaining notes are on the crystal's structure and ground state.", "The crystal comes out as a metal with its U, which suits insulators: a U favours moments, and an order of charges or orbitals that would open a gap can be missed."]}, "run_times": {"this_property": ["r²SCAN+U single point with band energies, 8 runs (14 atoms, 7×7×7 k-mesh, spin-polarised): from 21 s (bands at 95 k-points) to 73 s (bands at 864 k-points) on 16 vCPUs, summing to 5.5 min.", "BoltzTraP2, band interpolation and Boltzmann transport, 4 runs (14 atoms, 4 bands): from 3 s (258 irreducible k-points) to 17 s (1,728 irreducible k-points) on 4 vCPUs (AMD EPYC), summing to 29 s.", "Together these used 89 vCPU-minutes."]}}